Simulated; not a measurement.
{"formula": "IrSn4", "space_group": "P3_121", "property": "relaxed structure and formation energy", "method": {"name": "r²SCAN", "program": "our DFT code", "known_error": "On alloys and other crystals with few anions or none in our tests, it missed measured formation enthalpies by 0.05 eV per atom and volumes by 1.5% on average."}, "notes": ["A learned potential took the relaxation's first steps, and DFT finished it. No distortion of lower symmetry was looked for, except any that an order of spins or orbitals brings, so the crystal may be unstable against one.", "The values with spin–orbit coupling rest on a further run, with no atom moved. All the others leave it out. In our tests on six compounds, our DFT code and VASP differed by 0.01 eV per atom on average in the coupling's effect on the formation energy.", "The hull is built from a list of measured and predicted phases of these elements, in the same method. Most of those were relaxed by a learned potential and then loosely by DFT, which in a few left the potential's cell as it was.", "In our tests the cohesive energies of 22 transition metals missed by 0.4 eV per atom on average, and a compound carries its elements' errors in proportion.", "The states at the Fermi level are averaged over about 0.1 eV.", "A label such as Sn1 counts that element's sites, in the structure's order.", "The formation energy is relative to fcc Ir and grey Sn.", "r²SCAN puts grey tin, the reference for Sn, about 0.1 eV per atom too far below white tin, the metal (against the real difference in Mehl et al., arXiv:2010.07168). So a metal's formation energy can be about 0.1 eV too high for each Sn atom, as our fit to measured intermetallics also finds, with a wide scatter. That changes its energy above the hull only where elemental Sn is a competing phase."], "values": {"formation_energy_eV_per_atom": -0.166, "energy_above_hull_meV_per_atom": 13, "cohesive_energy_eV_per_atom": 4.2, "band_gap_eV": 0.0, "states_at_fermi_level_per_eV_per_atom": 0.25, "unenhanced_sommerfeld_coefficient_mJ_per_K2_per_mol_of_atoms": 0.59, "density_g_per_cm3": 9.49, "volume_Å3_per_atom": 23.33, "magnetic_order": "none", "formation_energy_with_spin_orbit_eV_per_atom": -0.154, "band_gap_with_spin_orbit_eV": 0.0, "states_at_fermi_level_with_spin_orbit_per_eV_per_atom": 0.25, "dimensions_of_bonding": 3, "is_polar": false, "nearest_neighbours_Å": {"Ir–Sn": 2.73}, "neighbours": {"Ir": "8 Sn at 2.73 to 2.86 Å [distorted triangular dodecahedron]", "Sn1": "2 Ir at 2.86 Å and 7 Sn at 3.04 to 3.16 Å", "Sn2": "2 Ir at 2.77 Å and 5 Sn (2 at 2.98, 1 at 3.12 and 2 at 3.27 Å)", "Sn3": "2 Ir at 2.73 and 2.76 Å and 7 Sn at 2.98 to 3.37 Å"}, "lowest_mixture_of_other_formulas": [{"formula": "IrSn2", "space_group": "Fm-3m", "share_of_atoms": 0.6, "formation_energy_eV_per_atom": -0.298, "structure_is_from": "the Materials Project"}, {"formula": "Sn", "share_of_atoms": 0.4}], "energy_above_that_mixture_meV_per_atom": 13}, "measured": ["Measured on Sn4Ir (I41/acd): Sommerfeld coefficient 1.1 mJ/(K² mol of atoms) (below 2.5 K, by specific heat, on a single crystal).", "Measured on Sn4Ir (I41/acd): band gap 0 eV (a metal, no gap).", "Measured on Sn4Ir (I41/acd): volume 22.66 Å³/atom (diffraction)."], "structure": {"cell": {"a": 6.848, "c": 8.618}, "sites": [["Ir", "3a", 0.3117, 0, "1/3"], ["Sn", "3b", 0.0842, 0, "5/6"], ["Sn", "3b", 0.629, 0, "5/6"], ["Sn", "6c", 0.234, 0.4951, 0.9345]], "relaxed_in": "r²SCAN", "before_relaxation": {"source": "a calculated one from the Materials Cloud three-dimensional crystals database, as copied in the data set Massive Atomic Diversity", "space_group": "P3_121", "cell": {"a": 6.784, "c": 8.583}, "sites": [["Ir", "3a", 0.3097, 0, "1/3"], ["Sn", "3b", 0.0925, 0, "5/6"], ["Sn", "3b", 0.6311, 0, "5/6"], ["Sn", "6c", 0.2346, 0.4982, 0.9326]]}}, "notes_on_the_results": {"notes": ["Another structure of this formula, a measured one (COD 1536103) in space group I4_1/acd, lies 16 meV per atom above the crystal.", "The relaxed crystal is itself among the listed phases, one built by analogy with a form of RhSn₄.", "No moments survive from a start with parallel spins."]}, "run_times": {"relaxation_and_ground_state": ["Our DFT code, r²SCAN single point, 3 runs (15 atoms): from 29 s (100 k-points, light settings) to 1.8 min (100 k-points, spin-polarised, light settings) on 4 vCPUs (Intel Xeon), summing to 3.6 min.", "Our DFT code, r²SCAN single point (15 atoms, 288 k-points): 20 s on 16 vCPUs (AMD EPYC).", "Our DFT code, r²SCAN relaxation (15 atoms, 144 k-points, 5 steps): 53 s on 16 vCPUs (AMD EPYC).", "Our DFT code, r²SCAN single point with band energies (15 atoms, 144 k-points, bands at 104 k-points): 52 s on 16 vCPUs (AMD EPYC).", "Our DFT code, r²SCAN single point with density of states (15 atoms, 72 k-points, 576-point k-mesh for the density of states): 27 s on 16 vCPUs (AMD EPYC).", "Our DFT code, r²SCAN+SOC single point with density of states (15 atoms, 72 k-points, 576-point k-mesh for the density of states): 7.8 min on 16 vCPUs (Intel Xeon).", "Together these used 3.0 vCPU-hours."]}}